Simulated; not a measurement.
{"formula": "Ti3SiC2", "space_group": "P6_3/mmc", "property": "sound speeds, the Debye temperature, and rough estimates of the thermal conductivity", "method": {"name": "Christoffel's equation for sound, starting from the crystal as relaxed in vdW-DF2", "program": "VASP 6.6.1", "run_in": "vdW-DF2", "by_quantity": ["Debye temperature, longitudinal speed of sound, transverse speed of sound: vdW-DF2, from the elastic constants"], "in_general": "The elastic constants, from strained cells in the ground state's own method, give the speeds and the Debye temperature. Cahill's model gives the conductivity of a glass, and Slack's formula a rough one for the crystal, with no scattering calculated and the anharmonicity guessed from Poisson's ratio. In our test on 51 measured crystals, with r²SCAN's elastic constants, Slack's was typically off by a factor of 2.6, either way. The ground state's own program gives the stresses. Our own scripts fit the elastic constants to them, and apply the published formulas."}, "values": {"longitudinal_sound_speed_of_a_polycrystal_in_km/s": 8.62, "shear_sound_speed_of_a_polycrystal_in_km/s": 5.28, "Debye_mean_of_the_sound_speeds_in_km/s": 5.82, "highest_sound_speed_in_any_direction_in_km/s": 8.67, "lowest_sound_speed_in_any_direction_in_km/s": 5.14, "acoustic_impedance_of_a_polycrystal_in_MRayl": 36.7, "Debye_temperature_from_the_elastic_constants_in_K": 743, "least_lattice_thermal_conductivity_at_300_K_by_Cahill's_model_in_W/(m_K)": 1.43, "lattice_thermal_conductivity_at_300_K_by_Slack's_formula_in_W/(m_K)": null}, "structure": {"cell": {"a": 3.138, "c": 17.906}, "sites": [["Ti", "2a", 0, 0, 0], ["Ti", "4f", "1/3", "2/3", 0.1351], ["Si", "2b", 0, 0, 0.25], ["C", "4f", "1/3", "2/3", 0.573]], "relaxed_in": "vdW-DF2", "starting_structure": "a measured one from the Crystallography Open Database"}, "notes_on_the_results": {"notes": ["Sound, from the elastic constants by VASP's vdW-DF2: in a polycrystal 8.62 km/s lengthwise and 5.28 in shear, from a bulk modulus of 159 GPa, a shear modulus of 118 GPa and a density of 4.26 g/cm³. Its acoustic impedance is 36.7 MRayl.", "The three waves' speeds in km/s are 8.60, 5.36 and 5.28 along a; 8.45, 5.36 and 5.36 along c. Over all directions they range from 5.14 to 8.67.", "Debye temperature: 743 K, from a mean speed of 5.82 km/s, which is over the single crystal's directions and weights the slowest waves most.", "Cahill's model gives 1.43 W/(m K) at 300 K for the conductivity that its lattice would have as a glass, which is roughly the least that it could have.", "In vdW-DF2 it is a metal, whose electrons carry and scatter heat, so Slack's estimate is left out."]}, "run_times": {"this_calculation": ["The learned potential PET-OMat, finite-difference Hessian to precondition DFT's relaxation, 4 runs (12 atoms): 6 to 7 s each on 4 vCPUs (AMD EPYC), summing to 25 s.", "VASP, vdW-DF2 relaxation in a fixed cell for the elastic constants, 4 runs (12 atoms, 1,296 k-points, 3 steps): 9.6 to 37 min each on 16 vCPUs (AMD EPYC), summing to 92 min.", "Together these used 25 vCPU-hours."]}}